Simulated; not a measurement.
{"formula": "La2Ag5Cl12", "space_group": "P-1", "property": "magnetic ground state among collinear orders", "method": {"name": "r²SCAN+rVV10", "program": "dft", "known_error": "On oxides and halides that come out as metals without a U in our tests, it told rightly whether a magnet has a net moment or is an antiferromagnet in 25 of 44, and gave moments to 32 of 38 that have no magnetic order. Its competing phases and elements may have used any of our builds. Put on one zero, their energies agreed within 0.13 meV per atom in nine of ten, but about one magnetic run in fifty ended in another state."}, "caution": "Some of these results are doubtful; see the notes after them.", "values": {"magnetic_order": "none", "kind_of_order_is_decided_in_this_method": true, "net_moment_μB_per_formula_unit": 0.0}, "structure": {"cell": {"a": 7.317, "b": 7.571, "c": 10.757, "alpha": 79.06, "beta": 53.77, "gamma": 73.86}, "sites": [["Ag", "1a", 0, 0, 0], ["Ag", "2i", 0.2127, 0.4133, 0.1373], ["Ag", "2i", 0.2989, 0.8981, 0.1389], ["La", "2i", 0.3821, 0.2992, 0.4297], ["Cl", "2i", 0.1596, 0.6197, 0.3355], ["Cl", "2i", 0.2557, 0.193, 0.9675], ["Cl", "2i", 0.1922, 0.1303, 0.3372], ["Cl", "2i", 0.2429, 1.0144, 0.6703], ["Cl", "2i", 0.3122, 0.6902, -0.0625], ["Cl", "2i", 0.2665, 0.4994, 0.6777]], "relaxed_in": "r²SCAN+rVV10", "starting_structure": "a calculated one from the Alexandria database"}, "ground_state": {"method": "r²SCAN+rVV10", "program": "dft", "energy_above_hull_meV_per_atom": 49}, "notes_on_the_results": {"notes": ["The crystal's relaxation moved far from the starting structure.", "No lower state came from starting with parallel or opposed spins.", "By the formula's charges, there are holes on its Ag or its anions, which r²SCAN+rVV10 may spread too far. So the real crystal may have moments or a gap, as most other salts with such holes do in our calculations."]}}